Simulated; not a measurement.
{"formula": "Cs2AmTe3O12", "space_group": "R-3m", "property": "refractive index and optical absorption", "method": {"name": "r²SCAN by independent particles, moved to HSE06's gap, without excitons, local fields, phonons or spin–orbit coupling", "program": "dft", "known_error": "In our test on PbTe, whose gap spin–orbit coupling nearly closes, this method falsely made it a solar cell of 28% efficiency."}, "notes": ["Spin–orbit coupling, which is left out, splits a partly filled f shell, and may change the gap and this spectrum markedly.", "The onsets share the error of HSE06's gap. We have no test on such magnets, and in our tests on four magnetic dioxides of actinides HSE06 missed the measured gap by 0.3 eV on average.", "The remaining notes are on the crystal's structure and ground state.", "Nearly all the compounds of Am from which the hull is built are copies of like elements' compounds, so a missing competing phase is likelier than usual.", "A partly filled 5f shell has several states in r²SCAN, and a calculation can end in one that is up to 0.1 eV per atom above the lowest, with another gap and another ranking of the magnetic orders. In our tests against measurement, r²SCAN bound trivalent americium too weakly, by about 0.8 eV for each Am atom, and tetravalent by 0.4. So it can make americium divalent where it really isn't.", "r²SCAN puts the filled 5f levels of americium too high and the empty ones too low, so the real gap may be much wider than r²SCAN's, as it was by 1.5 to 2 eV in our tests of three dioxides.", "With spin–orbit coupling a gap in r²SCAN is usually too narrow, so it needn't be nearer the real one than the gap without.", "r²SCAN can choose the wrong magnetic order, or give one to a crystal that really has none."], "caution": "Some of these results are doubtful; see the notes after them.", "structure": {"cell": {"a": 7.277, "c": 19.168}, "sites": [["Cs", "6c", 0, 0, 0.3793], ["Am", "3a", 0, 0, 0], ["Te", "9d", 0.5, 0, 0.5], ["O", "18h", 0.1308, 0.8692, 0.185], ["O", "18h", 0.1368, 0.8632, 0.9295]], "relaxed_in": "r²SCAN", "starting_structure": "a guess, made by putting other elements into another crystal's structure, with its cell estimated from like compounds, by learned potentials and a fit to DFT's volumes"}, "values": {"refractive_index_at_long_wavelengths": 1.87, "electronic_permittivity": 3.48, "refractive_index_at_589_nm": 1.91, "refractive_index_at_589_nm_by_polarisation": {"across c": 1.88, "along c": 1.98}, "birefringence_at_long_wavelengths": 0.083, "birefringence_at_589_nm": 0.105, "abbe_number": 25, "onset_of_direct_absorption_at_1_per_μm_eV": 3.27, "onset_above_band_gap_eV": 0.05, "onset_of_direct_absorption_at_10_per_μm_eV": 4.48, "direct_absorption_at_589_nm_per_μm": 0, "efficiency_of_an_ideal_solar_cell_0.5_μm_thick_by_direct_absorption_percent": 2.1}, "ground_state": {"method": "r²SCAN", "program": "dft", "energy_above_hull_meV_per_atom": 0, "magnetic_order": "antiferromagnetic"}, "notes_on_the_results": {"notes": ["Spin–orbit coupling takes much of r²SCAN's gap, so this spectrum, which lacks it, may be far from the real one.", "Every transition is moved up by 1.98 eV, which makes the least direct gap 3.22 eV, as in HSE06. That is also its band gap.", "The transition across r²SCAN's least direct gap is forbidden or nearly so: its Kane energy 2|p|²/m is under 0.01 eV. No transition at that point up to 3.0 eV higher has a mean Kane energy of 1 eV.", "Some polarisation reaches 1 per μm at 3.25 eV, and at 3.36 eV all of them do, a spread of 0.11 eV. By axis, it is first reached at 3.34 eV across c and 3.25 eV along c.", "Up to 10 eV, the mean ε₂, smoothed by 0.1 eV, has 5 peaks, of which the lowest in energy and the most prominent are 0.31 at 3.4 eV, 1.6 at 5.8 eV, 2.1 at 7.0 eV and 1.8 at 8.8 eV.", "The shift exceeds the gap that it corrects, so the strength of the absorption near the edge is uncertain. Where that absorption is strong, the index is uncertain too, even at long wavelengths. In a magnet one shift for all transitions is crude, and those within an ion's own shell, which colour many such crystals, are missing. With Am, spin–orbit coupling could lower the edge by anything from almost nothing to about 1.2 eV, and no value from this spectrum is corrected for that. If p, d or f levels of Am and Te form a band edge, spin–orbit coupling mixes them, which can brighten a weak or forbidden transition, though not one that parity forbids, and can shrink the spread between polarisations. r²SCAN misplaces the f levels of Am, so the transitions from or to them are unreliable.", "The order of its spins splits polarisations that the given structure makes alike, so the spread of the onsets is unsure, and the birefringence may owe something to that order.", "The remaining notes are on the crystal's structure and ground state.", "The ground state's moments on americium are the spins alone, without the orbital moments that spin–orbit coupling brings. The real moments on americium, and their order, may be quite different, or they may vanish.", "The ground state's band edges weren't searched for again with spin–orbit coupling, so its gap with that may be too wide."]}, "run_times": {"this_property": ["HSE06 single point with band energies, 2 runs (36 atoms, 18 k-points, bands at 7 k-points, spin-polarised): 15 to 16 min each on 32 vCPUs (Intel Xeon).", "PBEsol+U single point, 2 runs (36 atoms, 4 k-points, spin-polarised): 44 to 45 s each on 4 vCPUs (Intel Xeon).", "PBEsol+U search for the lowest filling of the orbitals (36 atoms, 4 k-points, spin-polarised, light settings): 3.6 min on 4 vCPUs (Intel Xeon).", "r²SCAN single point with independent-particle optics, 2 runs (36 atoms, 100 k-points, spin-polarised): 3.5 min (1 k-point for the optics, 72 empty bands) and 1.9 h (143 empty bands, k·p interpolation between the k-points) on 16 vCPUs (Intel Xeon).", "Together these used 49 vCPU-hours."]}}